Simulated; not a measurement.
{"material": "amorphous Sc₀.₉Mg₀.₁O₁.₂₄N₀.₁₄ on GaP", "family": "amorphous insulators on silicon, germanium and other cubic channels", "design": {"channel": "GaP", "host": "Sc", "guest": "Mg", "share": 0.1, "nitrogen": 0.1}, "what": "one cell of amorphous Sc₀.₉Mg₀.₁O₁.₂₄N₀.₁₄", "formula": "Mg5Sc43N7O59", "method": "Quenched from the melt with the learned potential PET-MAD, which also gave the vibrations, and relaxed with its cell in r²SCAN (our DFT code). The gap with vibrations is from one snapshot, so its difference from the gap at rest is noisy. A gap is at Γ. It passes over one filled level for every 20 anions, and up to as many empty ones that are spread over fewer than ten atoms. Our DFT code is version 0.2.0, and VASP is version 6.6.1, in our patched build r10. PET-MAD gives forces in two ways, as the gradient of its energy and by a quicker direct prediction, which needn't agree with it. This cell was quenched with the gradient, and the glasses in the method's own check against measurements with the direct forces. The optical permittivity is from r²SCAN in VASP.", "check_against_measurements": {"summary": "This method failed its check, against internal photoemission from one group on 12 channels and photoemission from seven groups on silicon. Between channels, a change in the insulator's conduction edge over the channel's valence edge was 0.68 eV off (root mean square), where 0.5 was allowed and predicting no change gives 0.70. A change of insulator was 0.69 eV off for electrons, against 0.64, and 0.87 for holes, against 0.92. Without silica, both were about twice as far off as predicting no change. Against internal photoemission, the conduction edges of insulators other than silica lay 0.5 eV too low on silicon, on average, and 0.5 eV too high on germanium. Barriers for holes were 0.7 eV too high on average, and Al₂O₃'s and HfO₂'s on silicon 0.9 to 2.3 eV too high. Nine of the alloy channels weren't compared, SiGe among them. The channel's gap, which the barrier for electrons subtracts, is unchecked, as are the density, the permittivity and the bonds.", "properties": {}}, "caveats": ["By our own rule, a cell is partly crystallised if its cations' strongest Bragg peak is over half a perfect crystal's. Glassy ones have 0.15 to 0.4 of it, and some lie between.", "The hybrid's gaps of these glasses can miss those of real films by about 2 eV either way. Silica's is 9.9 eV against a measured 8.9 (Afanas'ev and Stesmans, 2000)."], "quench_ps": 14.4, "partly_crystallised": false, "density_g_cm3": 3.571, "optical_permittivity_zz": 4.326, "gap_ev": {"r2scan": 3.314, "hse06": 4.33, "dielectric_dependent_pbe0": 4.917, "dielectric_dependent_pbe0_with_vibrations": 5.125}, "cations": {"Mg": {"anions_around": 4.6, "median_bond_angstrom": 2.029}, "Sc": {"anions_around": 5.814, "median_bond_angstrom": 2.123}}, "largest_force_left_ev_angstrom": 0.028, "structure_from_learned_potential": {"lattice_angstrom": [[11.306, 0.0, 0.0], [0.0, 11.306, 0.0], [0.0, 0.0, 11.306]], "sites_fractional": [["Mg", 0.6521, 0.0062, 0.3035], ["O", 0.2058, 0.4747, 0.5809], ["O", 0.7128, 0.6183, 0.4676], ["O", 0.5545, 0.1867, 0.7791], ["O", 0.7796, 0.1345, 0.4778], ["O", 0.4825, 0.6774, 0.2655], ["Sc", 0.1552, 0.5587, 0.4344], ["Mg", 0.0621, 0.5479, 0.6883], ["O", 0.2909, 0.6392, 0.0312], ["Sc", 0.7653, 0.9588, 0.0584], ["O", 0.3453, 0.6721, 0.7634], ["O", 0.9401, 0.4761, 0.1621], ["Sc", 0.5453, 0.37, 0.8154], ["Sc", 0.3889, 0.1695, 0.6757], ["Sc", 0.9834, 0.3812, 0.2972], ["O", 0.9371, 0.7095, 0.336], ["O", 0.6894, 0.9671, 0.6324], ["Sc", 0.1774, 0.0033, 0.2489], ["O", 0.0529, 0.6559, 0.0595], ["O", 0.5004, 0.1403, 0.0349], ["Sc", 0.4783, 0.0233, 0.8922], ["Sc", 0.8383, 0.3977, 0.8031], ["O", 0.8266, 0.8149, 0.8654], ["O", 0.9881, 0.4864, 0.4473], ["Sc", 0.9108, 0.1315, 0.343], ["Sc", 0.7018, 0.5168, 0.3105], ["O", 0.3291, 0.0728, 0.8121], ["N", 0.1714, 0.5013, 0.8475], ["O", 0.0763, 0.859, 0.2186], ["O", 0.0182, 0.2234, 0.2154], ["O", 0.6543, 0.3274, 0.9787], ["O", 0.965, 0.3332, 0.9169], ["Sc", 0.2009, 0.6898, 0.8749], ["O", 0.3058, 0.1361, 0.278], ["Sc", 0.3807, 0.8371, 0.6685], ["Sc", 0.5217, 0.6396, 0.8203], ["O", 0.3715, 0.3746, 0.1534], ["O", 0.7031, 0.3442, 0.5838], ["O", 0.8686, 0.8231, 0.105], ["Sc", 0.384, 0.8071, 0.3582], ["Sc", 0.2208, 0.2715, 0.1974], ["O", 0.308, 0.8832, 0.2063], ["Sc", 0.6584, 0.5156, 0.6186], ["O", 0.5977, 0.6642, 0.9769], ["N", 0.0773, 0.6935, 0.5433], ["O", 0.3707, 0.9993, 0.5934], ["Sc", 0.8854, 0.8768, 0.2772], ["Mg", 0.9123, 0.6522, 0.1692], ["O", 0.0225, 0.6928, 0.8023], ["O", 0.4686, 0.7724, 0.5209], ["Mg", 0.9673, 0.1439, 0.7479], ["Sc", 0.0955, 0.8042, 0.3943], ["Sc", 0.0192, 0.487, 0.0033], ["Sc", 0.683, 0.8753, 0.7819], ["O", 0.7411, 0.8803, 0.4034], ["Sc", 0.3201, 0.49, 0.7199], ["N", 0.516, 0.187, 0.5281], ["O", 0.2006, 0.8686, 0.697], ["Sc", 0.399, 0.0875, 0.4319], ["Sc", 0.2141, 0.0087, 0.9365], ["Sc", 0.2979, 0.4685, 0.002], ["O", 0.8572, 0.7885, 0.6065], ["Sc", 0.1959, 0.7559, 0.1323], ["O", 0.8548, 0.1121, 0.9987], ["O", 0.5495, 0.4426, 0.3882], ["O", 0.436, 0.4778, 0.8969], ["O", 0.1752, 0.389, 0.3362], ["O", 0.9952, 0.2549, 0.4477], ["O", 0.4835, 0.9596, 0.3462], ["N", 0.6772, 0.493, 0.811], ["N", 0.875, 0.5142, 0.6611], ["O", 0.2444, 0.171, 0.5426], ["O", 0.3699, 0.9492, 0.0022], ["O", 0.2323, 0.9232, 0.4239], ["O", 0.7971, 0.3718, 0.3588], ["Sc", 0.5408, 0.2801, 0.1259], ["Sc", 0.6487, 0.785, 0.5231], ["O", 0.804, 0.2119, 0.7588], ["Sc", 0.4474, 0.001, 0.154], ["Sc", 0.011, 0.1895, 0.0312], ["Sc", 0.8774, 0.3586, 0.5369], ["O", 0.5035, 0.8558, 0.7961], ["O", 0.6657, 0.0037, 0.9027], ["Sc", 0.1828, 0.0044, 0.5775], ["Sc", 0.5982, 0.7375, 0.1393], ["O", 0.3082, 0.3132, 0.7508], ["O", 0.5854, 0.1848, 0.2681], ["O", 0.7388, 0.6268, 0.1744], ["O", 0.8124, 0.0344, 0.2253], ["O", 0.0357, 0.303, 0.6766], ["O", 0.5908, 0.4598, 0.1652], ["O", 0.1439, 0.8446, 0.9616], ["Sc", 0.7153, 0.172, 0.909], ["Sc", 0.8515, 0.9655, 0.5356], ["O", 0.8601, 0.5456, 0.933], ["O", 0.2276, 0.6828, 0.3254], ["Sc", 0.6243, 0.2792, 0.4159], ["N", 0.608, 0.913, 0.1411], ["Sc", 0.8239, 0.6521, 0.786], ["O", 0.1612, 0.347, 0.0383], ["Sc", 0.1411, 0.3127, 0.8293], ["Sc", 0.4468, 0.5035, 0.2623], ["Sc", 0.664, 0.1532, 0.6287], ["Mg", 0.9724, 0.7867, 0.9654], ["N", 0.9863, 0.9778, 0.4017], ["O", 0.6564, 0.7011, 0.6991], ["O", 0.4924, 0.4877, 0.6734], ["O", 0.0907, 0.1386, 0.871], ["Sc", 0.0294, 0.8147, 0.6767], ["Sc", 0.1442, 0.3087, 0.5239], ["O", 0.1619, 0.0929, 0.0915], ["Sc", 0.693, 0.515, 0.0114], ["Sc", 0.9006, 0.643, 0.5009], ["O", 0.9963, 0.0002, 0.653]]}, "structure_after_r2scan": {"lattice_angstrom": [[10.947, 0.092, -0.126], [0.092, 11.533, -0.137], [-0.126, -0.137, 11.409]], "sites_fractional": [["Mg", 0.6716, 0.0295, 0.3425], ["O", 0.1982, 0.4689, 0.5958], ["O", 0.7085, 0.6239, 0.4714], ["O", 0.5485, 0.2023, 0.769], ["O", 0.7744, 0.131, 0.4643], ["O", 0.5082, 0.6646, 0.2904], ["Sc", 0.1626, 0.5487, 0.4452], ["Mg", 0.0558, 0.5521, 0.6738], ["O", 0.3157, 0.5702, 0.1187], ["Sc", 0.7594, 0.968, 0.0656], ["O", 0.333, 0.665, 0.7763], ["O", 0.9767, 0.5084, 0.1646], ["Sc", 0.5623, 0.3775, 0.8109], ["Sc", 0.3855, 0.1545, 0.6857], ["Sc", 0.986, 0.3962, 0.2887], ["O", 0.9412, 0.7171, 0.3328], ["O", 0.6888, 0.9751, 0.6288], ["Sc", 0.2199, 0.9665, 0.2016], ["O", 0.0937, 0.6816, 0.0336], ["O", 0.5341, 0.141, 0.027], ["Sc", 0.4834, 0.9794, 0.9315], ["Sc", 0.8429, 0.3776, 0.776], ["O", 0.8472, 0.8222, 0.8445], ["O", 0.9868, 0.495, 0.4359], ["Sc", 0.924, 0.1371, 0.3459], ["Sc", 0.6689, 0.5431, 0.3095], ["O", 0.342, 0.0318, 0.8137], ["N", 0.1733, 0.4923, 0.8719], ["O", 0.1001, 0.8388, 0.2328], ["O", 0.0191, 0.234, 0.2168], ["O", 0.6565, 0.3381, 0.9735], ["O", 0.9522, 0.3611, 0.9186], ["Sc", 0.1857, 0.6814, 0.8793], ["O", 0.3078, 0.1194, 0.2624], ["Sc", 0.3715, 0.8629, 0.6688], ["Sc", 0.5192, 0.6571, 0.8086], ["O", 0.3804, 0.3434, 0.1578], ["O", 0.7047, 0.3466, 0.5863], ["O", 0.8754, 0.8349, 0.1034], ["Sc", 0.4049, 0.8061, 0.3641], ["Sc", 0.2222, 0.2672, 0.2103], ["O", 0.3437, 0.8183, 0.187], ["Sc", 0.6648, 0.5253, 0.6199], ["O", 0.5625, 0.6546, 0.9784], ["N", 0.0791, 0.6831, 0.5469], ["O", 0.3972, 0.0047, 0.5921], ["Sc", 0.9083, 0.8815, 0.2769], ["Mg", 0.8914, 0.6653, 0.1574], ["O", 0.0233, 0.6713, 0.7922], ["O", 0.4736, 0.7855, 0.5326], ["Mg", 0.9556, 0.1381, 0.7507], ["Sc", 0.1217, 0.8002, 0.4151], ["Sc", 0.0138, 0.5116, 0.9958], ["Sc", 0.6927, 0.8785, 0.7717], ["O", 0.7492, 0.8809, 0.4023], ["Sc", 0.3173, 0.4795, 0.7412], ["N", 0.5094, 0.1942, 0.5209], ["O", 0.1894, 0.871, 0.6154], ["Sc", 0.3935, 0.0814, 0.433], ["Sc", 0.1979, 0.0119, 0.9249], ["Sc", 0.2999, 0.4337, 0.0141], ["O", 0.861, 0.7998, 0.5983], ["Sc", 0.2105, 0.7037, 0.1771], ["O", 0.8359, 0.1237, 0.0092], ["O", 0.53, 0.4437, 0.3852], ["O", 0.4218, 0.4353, 0.8934], ["O", 0.187, 0.4049, 0.3214], ["O", 0.0028, 0.2647, 0.4529], ["O", 0.5005, 0.9646, 0.3401], ["N", 0.698, 0.5023, 0.8164], ["N", 0.8713, 0.5183, 0.6507], ["O", 0.2403, 0.16, 0.5325], ["O", 0.3379, 0.9944, 0.0481], ["O", 0.2574, 0.9276, 0.3972], ["O", 0.788, 0.3884, 0.3512], ["Sc", 0.5567, 0.2907, 0.122], ["Sc", 0.6575, 0.7888, 0.5232], ["O", 0.7918, 0.2047, 0.7648], ["Sc", 0.4767, 0.0431, 0.1716], ["Sc", 0.0026, 0.1805, 0.0417], ["Sc", 0.8741, 0.377, 0.5161], ["O", 0.5052, 0.8409, 0.807], ["O", 0.6668, 0.9982, 0.8947], ["Sc", 0.142, 0.0159, 0.5344], ["Sc", 0.5566, 0.7424, 0.1337], ["O", 0.2677, 0.2954, 0.7297], ["O", 0.5843, 0.184, 0.2634], ["O", 0.7179, 0.64, 0.1713], ["O", 0.815, 0.0344, 0.2333], ["O", 0.0096, 0.3008, 0.6904], ["O", 0.581, 0.4641, 0.1603], ["O", 0.1262, 0.859, 0.8702], ["Sc", 0.6896, 0.1701, 0.912], ["Sc", 0.8515, 0.9669, 0.5338], ["O", 0.8585, 0.6032, 0.9735], ["O", 0.2481, 0.6742, 0.3542], ["Sc", 0.6121, 0.2917, 0.4138], ["N", 0.586, 0.9123, 0.1013], ["Sc", 0.8287, 0.6452, 0.7956], ["O", 0.1685, 0.3071, 0.0367], ["Sc", 0.1246, 0.313, 0.8467], ["Sc", 0.4195, 0.5011, 0.2535], ["Sc", 0.6605, 0.1591, 0.6231], ["Mg", 0.9772, 0.8048, 0.965], ["N", 0.0, 0.9839, 0.4106], ["O", 0.665, 0.7046, 0.6988], ["O", 0.4937, 0.4998, 0.6864], ["O", 0.0792, 0.1429, 0.8746], ["Sc", 0.0309, 0.8207, 0.6909], ["Sc", 0.1475, 0.3008, 0.5702], ["O", 0.1022, 0.0396, 0.0821], ["Sc", 0.6864, 0.5264, 0.0129], ["Sc", 0.9032, 0.653, 0.4912], ["O", 0.9925, 0.0057, 0.6531]]}, "run_times": ["r²SCAN and HSE06 on the channel's crystal in our DFT code (8 atoms): 15 s on 16 vCPUs (AMD EPYC).", "melt and quench of the insulator on the channel with PET-MAD, 10 runs (226 atoms): 591 to 1,302 s each on 16 vCPUs (AMD EPYC, Intel Xeon).", "r²SCAN relaxation of the stack in our DFT code, 10 runs (226 atoms): 147 to 537 s each on 16 vCPUs (Intel Xeon).", "melt, quench and vibrations of the glass with PET-MAD, on its energy's gradient, 6 runs (114 atoms): 2,587 to 3,661 s each on 4 vCPUs (AMD EPYC, Intel Xeon).", "r²SCAN relaxation of the glass in our DFT code, 6 runs (114 atoms): 197 to 869 s each on 16 vCPUs (Intel Xeon).", "levels of the glass in our DFT code, once with HSE06 and twice with dielectric-dependent PBE0, 6 runs (114 atoms): 261 to 738 s each on 16 vCPUs (AMD EPYC, Intel Xeon)."]}